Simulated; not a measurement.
{"formula": "BaCu2Ga2Al", "space_group": "Cmcm", "property": "orbital make-up of the electronic states", "method": {"name": "r²SCAN, with Löwdin's projections of the states", "program": "our DFT code", "known_error": "In our tests on 61 crystals, our DFT code and VASP agreed within 0.05 eV on a centre and 1 point on a share nine times in ten, but another choice of orbitals often changes a share by 10 to 60% of itself, and typically moves a centre by 0.1 eV, or by 0.3 for an early metal's d and 0.7 for a metal's p."}, "notes": ["Our DFT code projects the states on free atoms' orbitals, made orthogonal by Löwdin's method, and our own script averages over energy, so counts and shares are approximate.", "A shell's centre is the mean energy of the middle 80% of its filled states, over all its element's atoms, and its marks are the means around their 10% and 90% points. Its count includes its share of the bonds, so a formally empty shell has one too.", "Energies are from the Fermi level, and states are counted down to −12 eV, or −17 for Ba 5p, Ga 4s, Ga 4p and Al 3p. A shell may have gaps between its marks, so its centre is a mean and needn't be a level. Weight in a distant band can pull a mark far out, and the centre too.", "Densities of states are of both spins, and are converged to about 5%, except beside narrow peaks and in dips. Those at the Fermi level are averaged over about 0.1 eV, so beside a steep edge they take in its tail.", "The rest of the states lies in shells that aren't named, such as most elements' outer s, or in no orbital, as between the atoms. Most metals' empty p shells aren't projected on, so their neighbours' counts and shares take in part of that weight.", "The empty d shell of Ba is projected on for the shares, and not for the counts.", "The d shell of Ba is wide enough to take in part of the neighbours' states, so its weight at the Fermi level can be too high.", "These states are calculated without spin–orbit coupling, which would split Ba 5p."], "values": {"filled_shells": {"Ba 5p": {"electrons_per_atom": 5.9, "centre_eV": -13.83, "lower_mark_eV": -14.4, "upper_mark_eV": -12.5}, "Cu 3d": {"electrons_per_atom": 9.7, "centre_eV": -3.56, "lower_mark_eV": -4.5, "upper_mark_eV": -2.6}, "Ga 4s": {"electrons_per_atom": 1.3, "centre_eV": -6.61, "lower_mark_eV": -9.1, "upper_mark_eV": -2.3}, "Ga 4p": {"electrons_per_atom": 2.7, "centre_eV": -2.95, "lower_mark_eV": -7.8, "upper_mark_eV": -0.6}, "Al 3p": {"electrons_per_atom": 2.6, "centre_eV": -3.42, "lower_mark_eV": -8.2, "upper_mark_eV": -0.8}}, "states_at_the_fermi_level_per_eV_per_atom": 0.23, "mean_states_per_eV_per_atom_in_ranges_from_the_fermi_level": {"−1.5 to 0 eV": 0.4, "−0.3 to 0 eV": 0.25, "0 to 0.3 eV": 0.26, "0 to 1.5 eV": 0.31}, "shares_at_the_fermi_level_percent": {"Ga 4p": 44, "Ba 5d": 24, "Cu 3d": 11, "Al 3p": 10, "Ga 4s": 3, "the rest": 8}, "states_at_the_fermi_level_per_eV_per_atom_of_its_element": {"Ba 5d": 0.33, "Cu 3d": 0.075, "Ga 4s": 0.022, "Ga 4p": 0.3, "Al 3p": 0.13}}, "structure": {"cell": {"a": 10.745, "b": 8.102, "c": 5.155}, "sites": [["Ba", "4c", 0, 0.149, 0.25], ["Cu", "8e", 0.3007, 0, 0], ["Ga", "8g", 0.1965, 0.7744, 0.25], ["Al", "4c", 0, 0.5735, 0.25]], "relaxed_in": "r²SCAN", "starting_structure": "a calculated one from the Open Quantum Materials Database"}, "ground_state": {"method": "r²SCAN", "program": "our DFT code", "energy_above_hull_meV_per_atom": 31, "magnetic_order": "none"}, "notes_on_the_results": {"notes": ["Within 1.5 eV of the Fermi level the density of states, per eV and atom and averaged over about 0.1 eV, is highest (0.66) at the lower end of that range. Within 1.5 eV of the Fermi level it is lowest (0.16) at +0.70 eV."]}, "run_times": {"this_property": ["Our DFT code, r²SCAN single point with density of states, 2 runs (12 atoms, 252 k-points, 1,300-point k-mesh for the density of states): 33 to 37 s each on 16 vCPUs (AMD EPYC).", "Of these, the runs added for the analysis of the shells (methods run: r²SCAN) used 9.9 vCPU-minutes.", "Of these, the runs added for the analysis of the Fermi level (methods run: r²SCAN) used 8.8 vCPU-minutes.", "A calculation may also rest on runs that weren't added for it."]}}